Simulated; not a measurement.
{"formula": "YVO3", "space_group": "P2_1/c", "property": "band gap", "method": {"name": "HSE06, without phonons or spin–orbit coupling", "program": "dft", "known_error": "In our tests on seven magnetic oxides of Ti or V, HSE06's gap was 0.9 to 2.2 eV wider than the measured one."}, "notes": ["Excitations within a partly filled d shell can absorb light far below this gap.", "Coordinates of k are in the reciprocal axes of the conventional cell.", "The remaining notes are on the crystal's structure and ground state.", "r²SCAN+U can choose the wrong magnetic order, or give one to a crystal that really has none.", "With a U, an order of the d orbitals can distort a crystal far more than it really does."], "values": {"band_gap_eV": 2.8, "gap_type": "direct", "valence_top_at": "zone-boundary point k = (0, 0.5, 0.5)", "conduction_bottom_at": "zone-boundary point k = (0, 0.5, 0.5)", "least_direct_gap_eV": 2.8, "sizes_of_the_largest_moments_within_atomic_spheres_μB": {"V": 1.5}}, "measured": ["The measured band gap is about 1.5 eV, at 10 K, from the onset of optical conductivity, on a single crystal, taken here to be of the form with space group Pnma (Fujioka et al., arXiv:0803.3862, 2008).", "The measured optical gap is 1.6 eV, at a low temperature, by spectroscopic ellipsometry, on a single crystal, taken here to be of the form with space group Pnma (Tsvetkov et al., arXiv:cond-mat/0308224, 2003).", "A measured gap includes the effects of vibrations and of spin–orbit coupling, which usually narrow it, and an optical one is lower again by the exciton's binding. Where the gap is indirect, a value that isn't said to be direct or indirect may be the lowest direct gap.", "A measured optical gap includes the effect of vibrations, which usually narrow it, by as much as 1 eV in the widest gaps. The exciton's binding lowers it too, and only some calculations include that. It can lie above a calculated one where the gap is indirect or forbidden, or where it is read from a Tauc plot, which depends on the kind of transition that is assumed.", "Measured on YVO3 (orthorhombic perovskite, G-type spin and C-type orbital order, Pnma): band gap 1.5 eV (single crystal, 10 K, reflectivity with Kramers-Kronig analysis).", "Measured on YVO3 (perovskite, Pnma): band gap 1.7 eV (single crystal, RIXS at O K edge).", "Measured on YVO3 (low-temperature perovskite phase (below 75 K), Pnma): ordered moment 1.72 μB (single crystal, for V, neutron diffraction magnetic refinement).", "Measured on YVO3 (phase not stated): ordered moment 1 μB (for V, C-type phase between 77 and 116 K, noncollinear, neutron scattering).", "Measured on YVO3 (distorted perovskite, below 71 K, Pnma): ordered moment 1.6 μB (for V, neutron scattering)."], "structure": {"cell": {"a": 7.526, "b": 5.284, "c": 5.652, "beta": 90.08}, "sites": [["Y", "4e", 0.2501, 0.0213, 0.4293], ["V", "2a", 0, 0, 0], ["V", "2b", 0.5, 0, 0], ["O", "4e", 0.0561, 0.1954, 0.6898], ["O", "4e", 0.2502, 0.6117, 0.5394], ["O", "4e", 0.4417, 0.185, 0.7016]], "relaxed_in": "r²SCAN+U (U = 1 eV on V)", "starting_structure": "a measured one from the Crystallography Open Database"}, "ground_state": {"method": "r²SCAN+U", "program": "dft", "energy_above_hull_meV_per_atom": 0, "band_gap_eV": 1.34, "magnetic_order": "antiferromagnetic"}, "notes_on_the_results": {"notes": ["The valence bands are as high at the zone-boundary point k = (0.5, 0.5, −0.5), to within 0.01 eV.", "The remaining notes are on the crystal's structure and ground state.", "The crystal's structure is within 0.1 Å of space group Pnma.", "The crystal's relaxation began in space group Pnma with 20 atoms in the primitive cell, and didn't keep that symmetry."]}, "run_times": {"this_property": ["HSE06 single point with band energies, 2 runs (20 atoms, 32 k-points, bands at 1 k-point, spin-polarised): 23 to 26 min each on 16 vCPUs (Intel Xeon).", "PBEsol+U single point (20 atoms, 12 k-points, spin-polarised): 55 s on 4 vCPUs (Intel Xeon).", "PBEsol+U single point (20 atoms, 12 k-points, spin-polarised): 6 s on 16 vCPUs (Intel Xeon).", "PBEsol+U search for the lowest filling of the orbitals (20 atoms, 12 k-points, spin-polarised, light settings): 2.0 min on 4 vCPUs (Intel Xeon).", "Together these used 13 vCPU-hours."]}}